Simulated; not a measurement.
{"formula": "Ba2SiSe4", "space_group": "P2_1/m", "property": "point defect", "of": {"defect": "interstitial H"}, "method": {"name": "HSE06 supercell at one k-point, with the atoms held where r²SCAN+rVV10 left them after a search in PBEsol, and corrected for its size", "program": "VASP 6.6.1, with our DFT code for the band gap and the permittivities, and pydefect 0.10.1 for the correction", "known_error": "Hydrogen's levels were 0.09 eV from measured ones on average in eight semiconductors, though in wide gaps it came out deep where a shallow state is also seen."}, "notes": ["Charges from +1 to −1 were calculated, in a supercell of 56 atoms whose images lie 11.8 Å apart. There, at one mean-value k-point, away from Γ, VASP relaxed eleven defect structures with PBEsol, and then, with r²SCAN+rVV10, the best at each charge that the defect held. A relaxation stops, often at its first step in the second functional, once it is predicted to gain under 4 meV more in the first or 8 meV in the second, and that gain is counted. One that runs out of steps may have up to 50 meV left. The size correction (after Kumagai and Oba) uses a static permittivity of 10.3 to 18.2 by axis.", "Only its likeliest places were calculated, so a lower one may have been missed. Only the nearest neighbours are listed, so longer bonds may be left out.", "The remaining notes are on the crystal's structure and ground state.", "The gap in r²SCAN+rVV10 is typically 20 to 30% too narrow, by our tests."], "caution": "Some of these results are doubtful; see the notes after them.", "structure": {"cell": {"a": 6.878, "b": 7.03, "c": 9.194, "beta": 109.24}, "sites": [["Ba", "2e", 0.2088, 0.25, 0.0415], ["Ba", "2e", 0.2956, 0.25, 0.5813], ["Si", "2e", 0.8007, 0.25, 0.2148], ["Se", "2e", 0.589, 0.25, 0.3595], ["Se", "2e", 0.6444, 0.25, 0.9534], ["Se", "4f", 0.0112, 0.5052, 0.277]], "relaxed_in": "r²SCAN+rVV10", "starting_structure": "a calculated one from the Materials Project"}, "values": {"host_band_gap_eV": 3.25, "stable_charges": [1, -1], "transition_levels": [{"charges": "+1/-1", "above_valence_band_eV": 1.67, "below_conduction_band_eV": 1.58}]}, "ground_state": {"method": "r²SCAN+rVV10", "program": "our DFT code", "energy_above_hull_meV_per_atom": 0, "magnetic_order": "none"}, "notes_on_the_results": {"notes": ["VASP then ran HSE06 on four of the defect's structures and on the perfect cell, with the atoms held. Those are the states that were stable in r²SCAN or might become so, and the hybrid hasn't tested any other charge. The valence-band top is the perfect cell's highest level, moved by r²SCAN's step from its k-point to the true top, and the gap of 3.2 eV is HSE06's by our DFT code.", "As the Fermi level rises through the gap, the defect's charge goes from +1 to −1. (+1/−1) lies 1.67 eV above the valence-band top and 1.58 eV below the conduction-band bottom. It takes more than one electron at once (negative U), and there the charge 0 lies 0.89 eV higher.", "Counting from the valence-band top, the study from r²SCAN+rVV10's energies, in the same gap, has (+1/−1) at 1.58 eV.", "At a charge of +1, it has 1 Se at 1.63 Å. At a charge of −1, it has 1 Si at 1.55 Å.", "HSE06 often makes so wide a gap too narrow, by a few tenths of an eV or, in the widest, by over 2 eV, so levels may lie further from one edge or both than is given, and one just inside the true gap may be missed.", "The remaining notes are on the crystal's structure and ground state.", "Learned potentials relaxed some other structures of this formula and put them higher, and DFT didn't calculate them, so one may still be lower."]}, "run_times": {"this_property": ["Our DFT code, r²SCAN single point, 2 runs (14 atoms): 5 s (24 k-points) and 21 s (96 k-points) on 4 vCPUs.", "Our DFT code, r²SCAN single point with band energies, 4 runs (14 atoms): from 14 s (24 k-points, bands at 11 k-points) to 31 s (24 k-points, bands at 75 k-points) on 4 vCPUs, summing to 90 s.", "Our DFT code, HSE06 single point with band energies (14 atoms, 24 k-points, bands at 1 k-point): 2.8 min on 16 vCPUs (AMD EPYC).", "Our DFT code, r²SCAN DFPT Γ-point phonons, permittivity and Born charges with their ground state (14 atoms, 36 k-points, 96-point k-mesh for the density and further k-points of its own for the field's response): 2.9 min on 16 vCPUs (AMD EPYC).", "pydefect, finite-size charge corrections, 21 runs: 2 to 4 s each on 4 vCPUs (AMD EPYC), summing to 54 s.", "Its runs, timed or not, include those on the perfect crystal, and the semilocal search for the defect's structures."]}}